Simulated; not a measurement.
{"formula": "ZnS", "space_group": "F-43m", "property": "the optical frequencies, with the atoms that move in each", "method": {"name": "lattice dynamics at Γ, starting from the crystal as relaxed in HSE06", "program": "our DFT code", "run_in": "HSE06", "as_run": ["Our DFT code calculated the vibrations at Γ by perturbation theory in HSE06, for the relaxed crystal."], "in_general": "The harmonic frequencies at the zone centre of the primitive cell are calculated in the ground state's own method and magnetic order, for a metal or an insulator. They leave out the longitudinal shift, anharmonicity and the rest of the zone, so they can't show that a crystal is stable. Against 15 or more crystals' measurements, r²SCAN's and HSE06's highest frequency was typically 2 or 3% off, more if soft. Our DFT code gives the force constants, or VASP the forces on displaced atoms, from which our own scripts take them. The scripts impose the crystal's symmetry and the acoustic sum rule, and find the modes."}, "notes": ["Our DFT code calculated the vibrations at Γ by perturbation theory in HSE06, for the relaxed crystal."], "values": {"lowest_optical_vibration_at_Γ_in_cm⁻¹": 271, "highest_vibration_at_Γ_without_the_longitudinal_shift_in_cm⁻¹": 271}, "structure": {"cell": {"a": 5.426}, "sites": [["Zn", "4a", 0, 0, 0], ["S", "4c", 0.25, 0.25, 0.25]], "relaxed_in": "HSE06", "starting_structure": "a measured one from the Crystallography Open Database"}, "notes_on_the_results": {"notes": ["Optical vibrations at Γ in cm⁻¹: 271 (×3). Its kinetic energy is 67% S and 33% Zn. In a polar crystal these are the transverse frequencies.", "Each element's frequency in cm⁻¹, if one of its atoms moved in every primitive cell, all in step, with the other atoms held, as a root mean square over sites and directions: Zn 155 and S 222. That leaves out the forces between an atom and its own copies, the nearest 3.8 Å away, so an atom that moved alone could be far faster. The root mean square of all the frequencies at Γ, with the three acoustic ones as zero, is 191 cm⁻¹."]}, "run_times": {"this_calculation": ["Our DFT code, HSE06 DFPT Γ-point phonons with their ground state (2 atoms, 7×7×7 k-mesh): 26 s on 16 vCPUs (Intel Xeon)."]}}